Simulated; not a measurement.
{"property": "core-level binding energies and their shifts (XPS)", "surface": "Ir(111), with a quarter layer of O in fcc hollows (2×2)", "species": "SiHCl3 (trichlorosilane), adsorbed whole. Its Si is bonded to 1 Ir and 1 O of the surface; 2 of its Cl are each bonded to 1 Ir of the surface.", "structure_from": "r²SCAN+rVV10 in our DFT code relaxed it, after a search with a learned potential. It's the lowest structure found in which the adsorbate stays whole, but the search also met a lower product of a reaction. In that functional it lies at -1.23 eV from the clean slab and the free adsorbate.", "series": ["Core levels after adsorption of the chlorosilanes on Ir(111), with a quarter layer of O in fcc hollows (2×2), changing the number of Cl", "Core levels after adsorption of SiHCl3 on metals with adsorbed O, changing the metal, with its usual cover of O"], "slab": "The slab was cut from the bulk crystal, with 4 atomic layers. The lowest 2 are held at the bulk's places. Here its cell has 64 Ir, 4 O, Si, H and 3 Cl in all, on 1.02 nm², which makes 0.98 of the added species per nm².", "definition": "A binding energy is the energy that takes one electron out of that atom's core shell, with the other electrons relaxed and the nuclei held, as in the main line of an X-ray photoelectron spectrum (XPS). It counts from the Fermi level. For a shift from a gas, the clean face's work function is added. A shift is this line less the other, so that a positive one is a higher binding energy. Its initial-state part is the change in the depth of the shell's Kohn–Sham level without a hole, and its final-state part is the rest, which is negative where the hole is better screened. Satellites, multiplets and vibrations are left out.", "method": "Plane-wave PAW DFT in VASP 6.6.1, in r²SCAN, RPBE and PBEsol, all on that one structure, with a cutoff of 450 eV, real-space projectors, Gaussian smearing of 0.15 eV, a shifted 3×3 mesh, and the Coulomb kernel cut off across the vacuum. The PAW files are Ir, O, Si_GW, H and Cl_GW. Each energy is the difference of two self-consistent total energies, with and without the hole (ΔSCF). The hole is spherical and has no spin, and the rest of the core is frozen. The runs have no spin. The electron goes to the Fermi level. Our own classical correction, for a charge and its mirror image with the calculated dipole, takes out the repulsion of the hole's periodic images. Charges are Bader's, from critic2, and count the hole's own. They're only a rough guide to a shift, since a hole makes its atom's basin swell, and the border between two atoms of one element moves easily. So a species' gain of Bader electrons overstates what the hole draws from the slab, most of all where its atom is bonded to the surface. A bond here is a distance within about 0.4 Å of the sum of two covalent radii.", "scale": "The calculation gives only differences, so each functional is made to match one measured line of each element, which no shift depends on: Si 2p3/2 at 107.1 eV in SiH4 gas (our estimate from the 107.3 eV that Ozaki et al., 2016 give for Si 2p, which we take for the doublet's centre); Cl 2p3/2 at 207.39 eV in HCl gas (as given by Beach, 1985); Ir 4f7/2 at 60.8 eV from the Fermi level in iridium (as given by the X-Ray Data Booklet); O 1s at 539.9 eV in H2O gas (as given by Ozaki et al., 2016).", "known_errors": "Our lab check was on faces of metals, clean and with atoms or small molecules. r²SCAN missed 19 measured shifts of the substrate's own top atoms by 0.07 eV on average, or 20% of their mean size (RPBE by 0.06 eV and PBEsol by 0.06 eV), and by 0.1 at most, and had the right sign in 15 of the 15 of 0.2 eV or more. It missed 34 binding energies by 0.20 eV on average, or 0.05% (RPBE by 0.26 eV and PBEsol by 0.27 eV), and by 0.7 at most. In a change of those from one species or surface to another it missed by 0.29 eV, or 23% of the changes' mean size. That met our own marks. It had no case like this one, with such a species on this sort of substrate, so these values' errors may be larger. On the molecules by which we chose the PAW files, r²SCAN's shifts differed on average from those of all-electron PySCF, whose whole core relaxes, by 0.18 eV for Si (7%; 6 molecules; 0.11 eV in the final-state part alone), 0.09 eV for Cl (3%; 7 molecules; 0.03 eV in the final-state part alone) and 0.03 eV for O (2%; 8 molecules; 0.05 eV in the final-state part alone). No all-electron calculation has tested the frozen core of Ir. In tests on Al, Cu or Ru, a line moved by 0.02 eV on average and 0.07 at most with the holes twice as far apart, at the same coverage (6 holes, in PBEsol); by 0.01 eV on average and 0.02 at most with a finer k-mesh (6 holes, in PBEsol); by 0.04 eV on average and 0.14 at most with a cutoff of 600 eV and exact projectors (6 holes, in r²SCAN). At the top of a tall species the holes' distance moved one by 0.11 eV. No thicker slab of a metal was tested. No shift of a surface species from a free molecule was checked against measurements, and such a one also has the error of the face's vacuum level. The lines are for this coverage, and include the field of the species in the other cells. In three PBEsol tests outside metals, a quarter of the coverage moved a line by 0.14 to 0.37 eV, or 14 to 27% of the species' change to the vacuum level. A line also depends on its structure: bonds 0.02 Å shorter moved one molecule's Hf 4f by 0.22 eV.", "doubts_on_the_structure": ["It counts as whole, but has 2 Si–Cl bonds stretched by over 18%, and so has gone part of the way to a reaction."], "substrate": {"about": "Its own lines are of a hole in a supercell of 64 atoms of the bulk crystal, at the slab's calculated lattice. The scales' crystals have lattices of their own, so even a pure metal's line can differ a little from the one that sets its scale.", "binding_energy_eV": {"Ir 4f7/2": {"r²SCAN": 60.81, "RPBE": 60.81, "PBEsol": 60.81}}, "clean_face's_work_function_eV": {"r²SCAN": 5.71, "RPBE": 5.47, "PBEsol": 5.73}, "work_function_with_the_species_in_r²SCAN_eV": 5.88}, "lines": [{"line": "Si 2p3/2", "atom": "Si1", "which_is": "Si in SiHCl3, bonded to H and 3 Cl, and to O and Ir of the surface", "atoms_like_it_with_itself": 1, "bond_lengths_ang": {"H": [1.47], "Cl": [2.12, 2.4, 2.4], "surface O": [1.83], "surface Ir": [2.46]}, "height_over_the_clean_face's_outermost_heavy_atom_ang": 1.3, "binding_energy_eV": {"r²SCAN": 101.06, "RPBE": 101.04, "PBEsol": 101.02}, "shifts": [{"from": "free SiHCl3's Si bonded to H and 3 Cl", "eV": {"r²SCAN": -2.78, "RPBE": -2.81, "PBEsol": -2.63}, "initial-state_part_in_r²SCAN_eV": 0.11, "final-state_part_in_r²SCAN_eV": -2.89}], "in_r²SCAN": {"bader_charge_without_and_with_the_hole_e": [2.6, 1.75], "species'_gain_of_bader_electrons_with_the_hole": 1.07, "correction_for_the_hole's_images_already_included_eV": -0.02}}, {"line": "Cl 2p3/2", "atom": "Cl2", "which_is": "Cl in SiHCl3, bonded to Si, and to Ir of the surface", "atoms_like_it_with_itself": 2, "bond_lengths_ang": {"Si": [2.4], "surface Ir": [2.4]}, "height_over_the_clean_face's_outermost_heavy_atom_ang": 1.2, "binding_energy_eV": {"r²SCAN": 198.03, "RPBE": 198.13, "PBEsol": 198.16}, "shifts": [{"from": "free SiHCl3's Cl bonded to Si", "eV": {"r²SCAN": -2.86, "RPBE": -2.91, "PBEsol": -2.7}, "initial-state_part_in_r²SCAN_eV": 0.31, "final-state_part_in_r²SCAN_eV": -3.17}], "in_r²SCAN": {"bader_charge_without_and_with_the_hole_e": [-0.51, 0.0], "species'_gain_of_bader_electrons_with_the_hole": 0.6, "correction_for_the_hole's_images_already_included_eV": -0.02}}, {"line": "Cl 2p3/2", "atom": "Cl3", "which_is": "Cl in SiHCl3, bonded to Si", "atoms_like_it_with_itself": 1, "bond_lengths_ang": {"Si": [2.12]}, "height_over_the_clean_face's_outermost_heavy_atom_ang": 1.9, "binding_energy_eV": {"r²SCAN": 197.82, "RPBE": 197.92, "PBEsol": 197.91}, "shifts": [{"from": "free SiHCl3's Cl bonded to Si", "eV": {"r²SCAN": -3.07, "RPBE": -3.12, "PBEsol": -2.94}, "initial-state_part_in_r²SCAN_eV": -0.48, "final-state_part_in_r²SCAN_eV": -2.59}], "in_r²SCAN": {"bader_charge_without_and_with_the_hole_e": [-0.7, -0.04], "species'_gain_of_bader_electrons_with_the_hole": 0.62, "correction_for_the_hole's_images_already_included_eV": -0.07}}, {"line": "Ir 4f7/2", "atom": "Ir4", "which_is": "surface Ir bonded to 9 Ir, and to Cl of the species", "atoms_like_it_with_itself": 2, "bond_lengths_ang": {"Ir": "2.69 to 2.75", "species Cl": [2.4]}, "height_over_the_clean_face's_outermost_heavy_atom_ang": -1.2, "binding_energy_eV": {"r²SCAN": 60.48, "RPBE": 60.49, "PBEsol": 60.5}, "shifts": [{"from": "the substrate's own line", "eV": {"r²SCAN": -0.33, "RPBE": -0.32, "PBEsol": -0.31}, "initial-state_part_in_r²SCAN_eV": -0.4, "final-state_part_in_r²SCAN_eV": 0.07}], "in_r²SCAN": {"bader_charge_without_and_with_the_hole_e": [0.09, -0.07], "correction_for_the_hole's_images_already_included_eV": 0.0}}, {"line": "O 1s", "atom": "O5", "which_is": "surface O bonded to 3 Ir, and to Si of the species", "atoms_like_it_with_itself": 1, "bond_lengths_ang": {"Ir": [2.14, 2.15, 2.15], "species Si": [1.83]}, "height_over_the_clean_face's_outermost_heavy_atom_ang": 0.1, "binding_energy_eV": {"r²SCAN": 530.58, "RPBE": 530.66, "PBEsol": 530.89}, "in_r²SCAN": {"bader_charge_without_and_with_the_hole_e": [-1.11, -0.8], "correction_for_the_hole's_images_already_included_eV": 0.0}}, {"line": "Ir 4f7/2", "atom": "Ir6", "which_is": "surface Ir bonded to O and 9 Ir, and to Si of the species", "atoms_like_it_with_itself": 1, "bond_lengths_ang": {"O": [2.14], "Ir": "2.61 to 2.88", "species Si": [2.46]}, "height_over_the_clean_face's_outermost_heavy_atom_ang": -1.2, "binding_energy_eV": {"r²SCAN": 60.68, "RPBE": 60.69, "PBEsol": 60.68}, "shifts": [{"from": "the substrate's own line", "eV": {"r²SCAN": -0.12, "RPBE": -0.12, "PBEsol": -0.13}, "initial-state_part_in_r²SCAN_eV": -0.31, "final-state_part_in_r²SCAN_eV": 0.19}], "in_r²SCAN": {"bader_charge_without_and_with_the_hole_e": [-0.09, -0.23], "correction_for_the_hole's_images_already_included_eV": 0.0}}], "agreement_of_the_functionals": {"shifts_whose_sign_they_agree_on": 5, "shifts_whose_sign_they_disagree_on": 0, "their_mean_span": "0.12 eV, or 7% of the shifts' mean size"}, "clean_face's_top_atoms'_binding_energies_in_r²SCAN_eV": ["O bonded to 3 Ir, 0.0 Å deep: 530.22", "Ir bonded to O and 9 Ir, 1.2 Å deep: 60.71", "Ir bonded to 9 Ir, 1.3 Å deep: 60.08", "Ir bonded to 12 Ir, 3.4 Å deep: 60.88"], "structure": {"about": "In Å, with z along the outward normal. The atoms with lines are numbered, and the rest of the species and the slab's nearest atoms follow.", "cell_ang": [[10.844, 0.0, 0.0], [-5.422, 9.391, 0.0], [0.0, 0.0, 21.0]], "atoms": ["Si1 0.00 0.00 0.00", "Cl2 1.24 2.06 -0.08", "Cl3 -1.73 1.00 0.68", "Ir4 1.28 2.37 -2.45", "O5 1.26 -0.73 -1.11", "Ir6 -0.18 0.10 -2.46", "H 0.65 -0.37 1.26", "Cl -1.16 -2.10 -0.08", "Ir 1.30 -2.37 -2.50", "Ir 2.70 0.06 -2.50", "Ir -1.41 -2.29 -2.45", "Ir -2.78 0.10 -2.46", "Ir -1.48 2.36 -2.46", "Ir -1.42 0.82 -4.67", "Ir 2.62 3.17 -4.68", "Ir 1.28 0.83 -4.69", "Ir -0.06 3.17 -4.68", "Ir 2.57 4.77 -2.45", "Ir 4.00 2.35 -2.46", "Ir -0.02 4.78 -2.45", "Ir -0.08 -1.53 -4.70", "O 3.98 3.96 -1.23", "O -1.44 3.98 -1.24", "Ir 3.98 -2.30 -2.53", "O -4.16 -0.74 -1.24"]}, "run_times": ["the ground state of a slab in VASP, in PBEsol and then RPBE and then r²SCAN (73 atoms): 1,637 s on 16 vCPUs (AMD EPYC).", "a core hole of a slab in VASP, in PBEsol and then RPBE and then r²SCAN, 6 runs (73 atoms): 1,903 to 7,059 s each on 16 vCPUs (AMD EPYC, Intel Xeon)."]}